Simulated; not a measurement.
{"material": "amorphous Hf₅₂Ba₃₂Al₁₆ oxide", "nominal_atomic_percent": {"Al": 6.15, "Ba": 12.31, "Hf": 20.0, "O": 61.54}, "how_its_cells_were_made": "The learned potential PET-MAD-S 1.6 cooled 6 melts of about 99 atoms (starting temperature 4500 K) at 98 to 99 K/ps, with its pressure corrected to DFT's, to 45% of their starting temperature, and then to 300 K in a few ps. VASP, in r²SCAN+rVV10 without spin, then relaxed each glass's atoms and volume at 0 K. Springs kept the hot anions from pairing. So fast a quench leaves more disorder than a real glass has, and the composition may really crystallise or unmix.", "cell": "Number 6 of 6. One cell's values scatter about the glass's.", "atoms_in_the_cell": {"Al": 6, "Ba": 12, "Hf": 19, "O": 59}, "structure": {"method": "A learned potential's quench, last relaxed in r²SCAN+rVV10 by our DFT code.", "cubic_cell_side_angstrom": 11.447, "positions_angstrom": {"Al": [[3.29, 6.74, 8.17], [4.34, 8.25, 2.3], [0.82, 8.56, 8.75], [5.58, 10.32, 3.34], [2.37, 6.94, 3.42], [0.52, 5.55, 7.55]], "Ba": [[7.12, 2.38, 9.03], [4.74, 9.74, 9.54], [4.62, 5.04, 5.56], [11.23, 4.66, 3.26], [10.42, 10.54, 10.84], [3.08, 3.41, 1.6], [5.81, 5.81, 10.08], [7.04, 7.84, 4.97], [11.14, 0.85, 3.15], [9.66, 6.09, 11.06], [2.68, 9.3, 5.68], [1.81, 6.76, 0.14]], "Hf": [[2.63, 0.78, 10.8], [1.17, 0.7, 7.83], [7.07, 4.57, 1.83], [10.32, 8.37, 2.34], [10.85, 7.54, 5.63], [4.03, 1.58, 7.32], [6.18, 0.69, 0.86], [2.95, 1.23, 4.31], [2.65, 3.98, 8.86], [0.08, 3.05, 10.64], [8.81, 2.59, 0.57], [7.96, 8.16, 8.4], [8.72, 5.36, 6.91], [6.87, 11.06, 6.43], [6.85, 8.4, 0.79], [6.12, 2.04, 3.77], [9.98, 10.45, 6.98], [9.16, 1.96, 6.08], [2.14, 10.3, 1.79]], "O": [[0.23, 7.3, 7.63], [1.86, 0.85, 1.22], [6.78, 3.87, 0.02], [5.8, 4.03, 3.35], [1.98, 11.03, 3.73], [8.82, 3.4, 7.33], [2.62, 0.42, 6.24], [7.25, 2.33, 2.04], [4.54, 2.19, 5.43], [6.65, 9.28, 7.47], [2.06, 2.55, 7.55], [0.51, 4.49, 9.0], [0.48, 4.31, 0.54], [9.53, 3.45, 10.36], [9.37, 9.47, 8.65], [7.07, 8.12, 10.2], [8.87, 8.78, 1.09], [2.28, 5.41, 2.7], [2.43, 8.22, 2.16], [9.01, 4.28, 1.74], [9.0, 7.48, 6.7], [0.14, 8.23, 10.3], [0.48, 10.23, 8.15], [10.91, 0.85, 6.63], [6.18, 8.74, 2.76], [3.3, 5.74, 9.66], [7.26, 5.38, 5.7], [5.44, 10.44, 5.07], [4.05, 7.38, 3.92], [8.49, 0.47, 7.52], [4.39, 1.48, 2.9], [10.74, 5.37, 6.26], [8.53, 10.2, 5.59], [1.68, 2.52, 3.77], [4.1, 10.07, 2.45], [7.77, 1.06, 11.16], [7.27, 1.48, 5.37], [8.08, 6.04, 8.68], [6.22, 10.28, 0.3], [9.66, 7.5, 4.01], [2.29, 5.49, 7.27], [0.1, 9.91, 1.9], [7.24, 6.41, 1.18], [5.64, 0.52, 7.8], [4.56, 1.19, 11.25], [4.52, 3.31, 8.29], [11.2, 9.45, 5.7], [0.62, 1.13, 9.76], [3.04, 0.35, 8.79], [1.14, 7.23, 4.63], [9.85, 2.61, 4.43], [4.87, 6.81, 7.52], [6.61, 0.15, 2.82], [4.84, 7.7, 0.69], [2.61, 10.26, 11.23], [10.57, 1.75, 0.69], [11.07, 6.85, 1.6], [2.58, 8.31, 8.47], [2.33, 2.93, 10.51]]}}, "density": {"method": "The volume that VASP's r²SCAN+rVV10 gave after the learned potential's quench.", "known_error": "It was 4% from the measured density (root mean square) in 45 oxide glasses and dense films.", "g_per_cm3": 6.8}, "thermal_conductivity": {"method": "Calculated by the harmonic theory of Allen and Feldman, in r²SCAN+rVV10 without spin, by our plane-wave PAW DFT code. That relaxed the cell's atoms again at its volume, to 0.003 eV/Å, and found its force constants by perturbation theory, at 500 eV and Γ. They were interpolated to 4×4×4 wavevectors, with the long-ranged forces of the Born charges. A mode's diffusivity sums its couplings to the others by the heat flux, and we gave that sum's delta function a Gaussian's standard deviation of 1 meV, which is four spacings of the lower half of the modes. The modes have Bose–Einstein statistics, and the structure is frozen at every temperature. Anharmonicity, the long free paths of sound waves, any electrons' heat and a film's interfaces are left out.", "known_error": "It usually reads low, and it failed its check on films. For about 55 bulk oxide glasses at room temperature, it gave a median 0.8 of the measured value, and 0.65 to 1.1 for eight in ten. About a quarter of those were measured as diffusivities, which we multiplied by our own heat capacities. For 19 oxide and nitride films the median was 0.8 too, but that range was 0.5 to 1.6, and it predicted the changes between one laboratory's films no better than assuming none. In–Zn and In–Ga–Zn oxides read 0.45 to 0.75, and no oxide of Hf or Zr could be checked. Other temperatures are nearly unchecked, and the cold values can be much lower still, as Si₃N₄'s was at 100 K.", "at_300_k_w_per_m_k": 0.539, "along_x_y_and_z_at_300_k_w_per_m_k": [0.558, 0.554, 0.507], "by_temperature_w_per_m_k": {"100 K": 0.303, "150 K": 0.392, "200 K": 0.458, "250 K": 0.505, "300 K": 0.539, "400 K": 0.583, "500 K": 0.607, "600 K": 0.621}}, "dielectric_response": {"method": "Perturbation theory in r²SCAN+rVV10 by our DFT code, on a shifted 2×2×2 mesh, with the ions' part from the harmonic modes at Γ. One soft mode can dominate that part in a cell.", "known_error": "These weren't themselves checked against measurements. In 356 oxide cells both constants were a median 2% above those of a method in VASP, whose static constant erred by about 25% against measured oxides. That one was 1.6 to 1.8 times too high for five of nine films with much La or Zr, and only 0.4 to 0.6 of the four highest measured constants, those of Nb₂O₅, SrTa₂O₆, LaLuO₃ and a bismuth borate.", "electronic_dielectric_constant": 3.55, "static_dielectric_constant": 13.9, "mean_born_charges_e": {"Al": 2.63, "Ba": 2.74, "Hf": 4.47, "O": -2.26}}, "run_times": ["r²SCAN+rVV10 relaxation, perturbation theory with a field and Allen–Feldman sums in our DFT code (96 atoms): 758 s on 16 vCPUs (AMD EPYC)."]}